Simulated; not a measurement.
{"formula": "V3Zn2N", "space_group": "P4_132", "property": "phonon-limited electrical resistivity", "method": {"name": "An attempt at harmonic phonons and their coupling to the electrons by linear response in r²SCAN, without spin–orbit coupling, and then at the Boltzmann equation, whose result our own script scales to the converged plasma energy", "program": "dft"}, "notes": ["The DFT code relaxed the crystal again in r²SCAN, where its volume is the same. Linear response gave its harmonic phonons and their coupling to the electrons, on a mesh that stands for a supercell 11 Å wide. The electrons' smearing of 0.4 eV, with which the phonons were calculated, can hide a weak charge-density wave. For the sums over the Fermi surface, the phonons and their coupling were interpolated onto a much denser mesh."], "caution": "Some of these results are doubtful; see the notes after them.", "values": {"resistivity_300K_microohm_cm": null}, "structure": {"cell": {"a": 6.521}, "sites": [["V", "12d", 0.125, 0.2122, 0.4622], ["Zn", "8c", 0.0731, 0.0731, 0.0731], ["N", "4a", 0.375, 0.375, 0.375]], "relaxed_in": "r²SCAN", "starting_structure": "a calculated one from the Materials Project"}, "ground_state": {"method": "r²SCAN", "program": "dft", "energy_above_hull_meV_per_atom": 0, "magnetic_order": "none"}, "notes_on_the_results": {"notes": ["No value is given. It is a semimetal or a poor metal, with a plasma energy of 1.4 eV in r²SCAN, whose few carriers depend too much on the functional and the mesh.", "The run's numbers follow all the same. They may be far off.", "By the Boltzmann equation, phonons give a perfect crystal 92.7 μΩ cm at 300 K.", "Carriers, in r²SCAN: a plasma energy of 1.41 eV, 0.32 states per eV per atom at the Fermi level, and a root mean square speed of 0.17 × 10⁶ m/s.", "Scattering: λ = 0.24, and λ_tr = 0.24 with each collision counted by how much it turns the current. Half of λ_tr comes from phonons under 31.3 meV. The lifetime, by Drude's formula, is 26.6 fs.", "In μΩ cm, the resistivity is 1207 λ_tr over the square of the plasma energy in eV, times 0.85 for how fully 300 K excites the phonons, and times 0.75 for the rest: the current favours the states that scatter least, and the bands change within kT of the Fermi level. With only the temperature and the phonons' excitation changed, as in Ziman's formula, it rises by 0.432% per K at 300 K, and falls to 6.20 μΩ cm at 77 K, where that formula errs high. Half of the resistivity at 77 K comes from phonons under 27.3 meV.", "The mean free path, weighted by the current, is 5.41 nm. A square wire 8 nm wide along an edge of the cubic cell would have 151 μΩ cm, if its walls scatter every electron diffusely. Wires in other directions may differ: in our two tests on cubic metals, they gave up to 7% more in NiAl, and about twice as much in ReO₃.", "By Drude's formula, the resistivity is scaled from the plasma energy on the Fermi surface's mesh to the converged one. The mean free path isn't scaled, and its change with the mesh isn't given. With an eighth of the points on the mesh for the Fermi surface, the resistivity comes out within 1%, and the wire's differs by 1%. The density of states on the mesh for the Fermi surface is 12% above the converged one, so λ is probably about as much too high. The figure that is given for the states at the Fermi level is the converged one, and not the mesh's. The phonons' own mesh wasn't refined. At q = (0.5, 0, 0) and q = (0.5, 0.5, 0.5) in the reciprocal axes of the cell that is given, where a distortion would double the primitive cell, the phonons are merely interpolated, so an instability there could be missed."], "on_the_method": {"known_error": "In our tests it gave 0.35 to 1.6 times the measured resistivities of 37 compounds, and typically 0.85 times. Those runs had passed the checks that this one failed."}}, "run_times": {"this_property": ["r²SCAN single point (24 atoms, 32 k-points): 14 s on 4 vCPUs (AMD EPYC).", "r²SCAN single point (24 atoms, 500 k-points): 18 s on 16 vCPUs (AMD EPYC).", "r²SCAN relaxation (24 atoms, 128 k-points, 4 steps): 11 s on 16 vCPUs (AMD EPYC).", "r²SCAN DFPT electron–phonon coupling with its ground state, Boltzmann resistivity and Eliashberg equations (24 atoms, 108 k-points, 4-point q-mesh, 2,048-point fine k- and q-mesh): 54 min on 60 vCPUs (Intel Xeon).", "Together these used 55 vCPU-hours."]}}